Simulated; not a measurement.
{"material": "AlN with Sc on 25% of the cation sites, as a (0001) film at -2% biaxial strain", "series": ["AlN with n Sc on cation sites, in a cell of 48 formula units, as a film at -2% strain: the number n changes", "AlN with 12 Sc on cation sites, in a cell of 48 formula units, as a film: the strain changes"], "method": "Plane-wave PAW DFT in our DFT code, with static nuclei, in a neutral periodic cell of 48 formula units, Al36Sc12N48. Structures were searched with the learned potential PET-MAD, which also proposed the steps, and relaxed on r²SCAN+rVV10's forces at the k-point (¼, ¼, ¼). Values in r²SCAN, PBEsol and LDA are each relaxed again in that functional, on its own lattice, and HSE06's are single points on the r²SCAN+rVV10 structures. Energies, gaps and charges are taken on four k-points that include Γ, after a search for lower electronic states, which also tries spin in the main method, and in the others if the gap is narrow. A gap is between the last filled and the first empty level there, a defect's included. The smooth cutoff is centred at 570 eV, or 510 eV in HSE06. The film is a bulk cell with no surfaces, whose plane is held at this strain from the same composition's stress-free wurtzite phase (positive is tensile). Its height is free. The cations are in one fixed quasi-random arrangement. Coordinations are Hoppe's effective ones, with their weighted bond lengths. The layered structure is the wurtzite's own cell, relaxed with each column's mean buckling held at zero, so it needn't be a minimum. Two cells' levels are lined up by the mean electrostatic potential at their N atoms. There is no vibrational, surface or interface energy.", "known_errors": ["The checks against measurements give mean differences, for r²SCAN+rVV10 unless another method is named. Our marks were set beforehand. A value's is in brackets, and changes between compositions or stresses have to be within 50% of their size, with 80% going the right way.", "The lattice constant a, against AlScN and GaScN films: 0.8% off on 13 values (mark 1%); the changes are 31% off; 9 of 9 go the right way. This met our marks.", "The ratio c/a, against AlScN, AlBN, GaScN and ZnMgO films: 0.9% off on 20 values (mark 1.5%); the changes are 33% off; 12 of 12 go the right way. This met our marks.", "The HSE06 gap, against AlScN, AlBN, AlYN and ZnMgO films: 12% off on 13 values (mark 10%); the changes are 39% off; 7 of 8 go the right way. This missed our marks.", "The dopant's share past which rock salt is lower than wurtzite, against where it first appears in films: 33% off on 4 values (mark 25%). This missed our marks. It's 49% against 35 to 40% in AlScN, 37% against 58% in ZnMgO, and 19% against 30% in AlCrN.", "Other dopants weren't checked, nor the effects of vacancies or strain.", "VASP's r²SCAN+rVV10 differs by 1% on 7 energies (of 339 meV per formula unit on average).", "In undoped crystals, on 33 energies (of 350 meV per formula unit on average), the differences from the RPA are 3% for r²SCAN+rVV10, 5% for r²SCAN, 9% for PBEsol, 6% for LDA and 4% for HSE06.", "A doped cell's stress-free phases are searched twice, the second time harder. So a lower form may remain.", "Another quasi-random arrangement of the dopants changed 36 energies between phases by 5% on average, and 27 meV per formula unit at most."], "energy_over_the_wurtzite_phase_meV_per_formula_unit": {"layered hexagonal (held flat)": {"r²SCAN+rVV10": 438.7, "r²SCAN": 445.5, "PBEsol": 392.8, "LDA": 394.9, "HSE06": 434.1, "methods_agree_on_the_sign": "yes"}}, "lowest_of_these": {"r²SCAN+rVV10": "wurtzite", "r²SCAN": "wurtzite", "PBEsol": "wurtzite", "LDA": "wurtzite", "HSE06": "wurtzite"}, "changes": {"from": "AlN with Sc on 25% of the cation sites, as a (0001) film at 0% biaxial strain", "the layered hexagonal (held flat) phase's energy over the wurtzite phase's, in meV per formula unit": {"r²SCAN+rVV10": 156.5, "r²SCAN": 154.0, "PBEsol": 152.6, "LDA": 158.4, "HSE06": 154.1, "methods_agree_on_the_sign": "yes"}, "the wurtzite phase's gap, in eV": {"r²SCAN+rVV10": 0.15, "r²SCAN": 0.14, "PBEsol": 0.22, "LDA": 0.23, "HSE06": 0.18, "methods_agree_on_the_sign": "yes"}, "the wurtzite phase's last filled and first empty levels, in eV": {"HSE06": [-0.17, 0.02]}}, "phases": {"wurtzite": {"search": "PET-MAD relaxed 17 starts, of which 17 kept this phase, and r²SCAN+rVV10 refined 1.", "r²SCAN+rVV10": {"a_A": 3.156, "c_A": 5.095, "c_over_a": 1.615, "mean_u": 0.3822, "least_and_most_buckling_of_a_column_A": [0.41, 0.68], "volume_per_cation_site_A3": 21.97, "by_element": {"Al": {"coordination": 4.0, "bond_A": 1.886, "bader_charge_e": 2.5}, "Sc": {"coordination": 4.0, "bond_A": 2.054, "bader_charge_e": 1.87}, "N": {"coordination": 3.8, "bond_A": 1.914, "bader_charge_e": -2.34}}, "mean_stress_in_the_plane_GPa": -7.5}, "r²SCAN": {"a_A": 3.159, "c_A": 5.105}, "PBEsol": {"a_A": 3.162, "c_A": 5.095}, "LDA": {"a_A": 3.139, "c_A": 5.049}, "gap_eV": {"r²SCAN+rVV10": 4.08, "r²SCAN": 4.11, "PBEsol": 3.65, "LDA": 3.63, "HSE06": 4.99}}, "layered hexagonal (held flat)": {"r²SCAN+rVV10": {"a_A": 3.156, "c_A": 4.569, "c_over_a": 1.448, "mean_u": 0.5, "least_and_most_buckling_of_a_column_A": [0.0, 0.0], "volume_per_cation_site_A3": 19.7, "by_element": {"Al": {"coordination": 3.2, "bond_A": 1.794, "bader_charge_e": 2.52}, "Sc": {"coordination": 4.1, "bond_A": 2.0, "bader_charge_e": 1.84}, "N": {"coordination": 3.2, "bond_A": 1.828, "bader_charge_e": -2.35}}, "mean_stress_in_the_plane_GPa": -42.9}, "r²SCAN": {"a_A": 3.159, "c_A": 4.594}, "PBEsol": {"a_A": 3.162, "c_A": 4.544}, "LDA": {"a_A": 3.139, "c_A": 4.486}, "gap_eV": {"r²SCAN+rVV10": 2.09, "r²SCAN": 2.13, "PBEsol": 1.63, "LDA": 1.55, "HSE06": 2.85}, "last_filled_and_first_empty_levels'_shifts_from_the_wurtzite_phase_eV": {"HSE06": [1.64, -0.5]}}}, "r²SCAN+rVV10_structure_of_the_wurtzite_phase": {"cell_A": [[9.467, 0.0, 0.0], [0.0, 10.932, 0.0], [0.0, 0.0, 10.191]], "fractional_positions": {"Al": "0.9992 0.0040 0.9987; 0.1609 0.2519 0.0022; 0.9986 0.1637 0.2500; 0.1619 0.4134 0.2474; 0.9934 0.0017 0.5017; 0.1539 0.2535 0.4996; 0.9947 0.1683 0.7509; 0.1574 0.4156 0.7528; 0.9988 0.4987 0.9972; 0.0014 0.6698 0.2534; 0.1575 0.9203 0.2578; 0.9947 0.4991 0.5039; 0.1563 0.7524 0.5034; 0.9915 0.6646 0.7469; 0.1587 0.9187 0.7460; 0.3291 0.1735 0.2609; 0.5037 0.4106 0.2559; 0.5084 0.2490 0.4968; 0.3318 0.4959 0.0063; 0.5030 0.7483 0.9961; 0.5064 0.9212 0.2578; 0.5096 0.7507 0.5057; 0.5053 0.9139 0.7449; 0.8360 0.2488 0.9978; 0.6704 0.1616 0.2582; 0.6745 0.9977 0.5026; 0.8341 0.2494 0.5041; 0.6745 0.1638 0.7451; 0.8372 0.4162 0.7516; 0.6679 0.5025 0.9972; 0.8368 0.7483 0.9973; 0.8385 0.9187 0.2525; 0.6753 0.5015 0.5059; 0.8343 0.7505 0.5025; 0.6762 0.6703 0.7520; 0.8392 0.9155 0.7477", "Sc": "0.1549 0.7503 0.9961; 0.3312 0.9985 0.0085; 0.5045 0.2534 0.0063; 0.3329 0.9966 0.4850; 0.3281 0.1644 0.7398; 0.5050 0.4164 0.7444; 0.3333 0.6711 0.2462; 0.3280 0.4959 0.4896; 0.3317 0.6695 0.7454; 0.6733 0.9954 0.9956; 0.8366 0.4136 0.2470; 0.6694 0.6711 0.2452", "N": "0.0002 0.0026 0.1875; 0.1620 0.2483 0.1907; 0.9954 0.1645 0.4378; 0.1446 0.4119 0.4311; 0.9973 0.0056 0.6879; 0.1472 0.2566 0.6849; 0.9992 0.1685 0.9390; 0.1644 0.4164 0.9420; 0.0124 0.5100 0.1823; 0.1560 0.7607 0.1980; 0.9964 0.6632 0.4415; 0.1457 0.9124 0.4407; 0.9984 0.5006 0.6909; 0.1473 0.7556 0.6910; 0.9841 0.6553 0.9302; 0.1560 0.9257 0.9305; 0.3315 0.0034 0.2233; 0.5024 0.2439 0.2110; 0.3289 0.1853 0.4484; 0.5185 0.4138 0.4432; 0.3327 0.9825 0.6897; 0.5142 0.2400 0.6813; 0.3236 0.1739 0.9436; 0.5000 0.4288 0.9450; 0.3343 0.4839 0.1980; 0.5010 0.7685 0.1792; 0.3330 0.6830 0.4551; 0.5199 0.9099 0.4409; 0.3182 0.4917 0.6890; 0.5175 0.7516 0.6893; 0.3394 0.6600 0.9548; 0.4988 0.9063 0.9285; 0.6703 0.9998 0.2009; 0.8325 0.2357 0.1844; 0.6726 0.1627 0.4443; 0.8333 0.4143 0.4508; 0.6728 0.9980 0.6918; 0.8341 0.2516 0.6905; 0.6786 0.1708 0.9289; 0.8333 0.4146 0.9433; 0.6561 0.4942 0.1817; 0.8483 0.7582 0.1839; 0.6707 0.6647 0.4486; 0.8354 0.9145 0.4406; 0.6838 0.5088 0.6916; 0.8351 0.7532 0.6882; 0.6704 0.6682 0.9428; 0.8502 0.9085 0.9332"}}, "run_times": ["one phase's search with PET-MAD, and its r²SCAN+rVV10 relaxations in our DFT code (96 atoms): 156 s on 4 vCPUs (AMD EPYC).", "one phase's search with PET-MAD, and its r²SCAN+rVV10 relaxations in our DFT code (96 atoms): 131 s on 8 vCPUs (AMD EPYC).", "one phase's r²SCAN+rVV10 relaxations in our DFT code as a clamped film, with starts and steps from PET-MAD (96 atoms): 152 s on 4 vCPUs (AMD EPYC).", "one route's r²SCAN+rVV10 relaxations and elastic bands in our DFT code, with starts and steps from PET-MAD (96 atoms): 655 s on 8 vCPUs (AMD EPYC).", "r²SCAN+rVV10 single points in our DFT code, with a search for lower electronic states and Bader charges (96 atoms): 246 s on 16 vCPUs (AMD EPYC).", "the phases, bands and saddle relaxed again in r²SCAN, in our DFT code, with steps from PET-MAD (96 atoms): 480 s on 8 vCPUs (AMD EPYC).", "r²SCAN single points in our DFT code, with a search for lower electronic states (96 atoms): 90 s on 16 vCPUs (AMD EPYC).", "the phases, bands and saddle relaxed again in PBEsol, in our DFT code, with steps from PET-MAD (96 atoms): 326 s on 8 vCPUs (AMD EPYC).", "PBEsol single points in our DFT code, with a search for lower electronic states (96 atoms): 30 s on 16 vCPUs (AMD EPYC).", "the phases, bands and saddle relaxed again in LDA, in our DFT code, with steps from PET-MAD (96 atoms): 517 s on 8 vCPUs (AMD EPYC).", "LDA single points in our DFT code, with a search for lower electronic states (96 atoms): 26 s on 16 vCPUs (AMD EPYC).", "HSE06 single points in our DFT code, with a search for lower electronic states (96 atoms): 31 s on one H200."]}